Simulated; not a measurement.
{"formula": "Rb2TlYF6", "space_group": "P2_1/c", "property": "orbital make-up of the electronic states", "method": {"name": "r²SCAN, with Löwdin's projections of the states", "program": "our DFT code", "known_error": "In our tests on 61 crystals, our DFT code and VASP agreed within 0.05 eV on a centre and 1 point on a share nine times in ten, but another choice of orbitals often changes a share by 10 to 60% of itself, and typically moves a centre by 0.1 eV, or by 0.3 for an early metal's d and 0.7 for a metal's p."}, "notes": ["Our DFT code projects the states on free atoms' orbitals, made orthogonal by Löwdin's method, and our own script averages over energy, so counts and shares are approximate.", "A shell's centre is the mean energy of the middle 80% of its filled states, over all its element's atoms, and its marks are the means around their 10% and 90% points. Its count includes its share of the bonds, so a formally empty shell has one too.", "What a shell has below the lowest energy that is counted, as in the 2s bands of N, O and F, is left out, so its count can be short.", "Energies are from the valence-band top, and states are counted down to −12 eV, or −17 for Rb 4p and Tl 6s. A shell may have gaps between its marks, so its centre is a mean and needn't be a level. Weight in a distant band can pull a mark far out, and the centre too.", "The shares of the highest filled and the lowest empty state are means over any states that are degenerate with them. Those within 0.3 eV can differ, since a flatter band nearby can outweigh that state.", "The rest of the states lies in shells that aren't named, such as most elements' outer s, or in no orbital, as between the atoms. Most metals' empty p shells aren't projected on, so their neighbours' counts and shares take in part of that weight.", "The d shell of Y is wide enough to take in part of the neighbours' states, so its weight in the filled states can be too high.", "These states are calculated without spin–orbit coupling, which would split Rb 4p and Tl 6p.", "The remaining notes are on the crystal's structure and ground state.", "The gap of a halide in r²SCAN is typically 25 to 35% too narrow, by our tests.", "With spin–orbit coupling a gap in r²SCAN is usually too narrow, so it needn't be nearer the real one than the gap without."], "structure": {"cell": {"a": 6.552, "b": 6.81, "c": 11.287, "beta": 124.67}, "sites": [["Rb", "4e", 0.2293, 0.0493, 0.7463], ["Tl", "2a", 0, 0, 0], ["Y", "2d", 0.5, 0, 0.5], ["F", "4e", 0.1881, 0.1779, 0.4554], ["F", "4e", 0.2599, 0.7425, 0.4311], ["F", "4e", 0.3879, 0.0543, 0.2808]], "relaxed_in": "r²SCAN", "starting_structure": "a calculated one from the Alexandria database"}, "values": {"filled_shells": {"Rb 4p": {"electrons_per_atom": 6.0, "centre_eV": -8.37, "lower_mark_eV": -8.5, "upper_mark_eV": -8.3}, "Tl 6s": {"electrons_per_atom": 1.9, "centre_eV": -1.88, "lower_mark_eV": -4.1, "upper_mark_eV": -0.1}, "Tl 6p": {"electrons_per_atom": 0.4, "centre_eV": -2.82, "lower_mark_eV": -6.2, "upper_mark_eV": -2.1}, "Y 4d": {"electrons_per_atom": 1.0, "centre_eV": -2.83, "lower_mark_eV": -3.8, "upper_mark_eV": -2.3}, "F 2p": {"electrons_per_atom": 5.7, "centre_eV": -2.27, "lower_mark_eV": -3.1, "upper_mark_eV": -1.8}}, "shares_within_0.3_eV_of_the_valence_band_top_percent": {"Tl 6s": 49, "F 2p": 45, "Y 4d": 2, "the rest": 5}, "shares_within_0.3_eV_of_the_conduction_band_bottom_percent": {"Tl 6p": 63, "F 2p": 5, "Y 4d": 2, "Tl 6s": 1, "the rest": 30}, "shares_of_the_highest_filled_state_percent": {"F 2p": 49, "Tl 6s": 47, "the rest": 4}, "shares_of_the_lowest_empty_state_percent": {"Tl 6p": 63, "F 2p": 3, "Y 4d": 3, "the rest": 31}}, "ground_state": {"method": "r²SCAN", "program": "our DFT code", "energy_above_hull_meV_per_atom": 38, "magnetic_order": "none"}, "notes_on_the_results": {"notes": ["The highest energy at which Rb 4p holds most of the states is −8.27 eV, and the next band begins 4.00 eV above that."]}, "run_times": {"this_property": ["Our DFT code, r²SCAN single point with density of states (20 atoms, 48 k-points, 432-point k-mesh for the density of states): 45 s on 16 vCPUs (Intel Xeon)."]}}